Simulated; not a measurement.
{"formula": "Cs3KAu6S5", "space_group": "P31m", "property": "band gap", "method": {"name": "HSE06, without phonons or spin–orbit coupling, but for the values that name the coupling", "program": "dft", "known_error": "In our tests on 150 semiconductors to which it gave 1 to 4 eV, HSE06 missed the measured gap by 0.3 eV on average, and was up to about 1 eV too narrow in ionic ones."}, "notes": ["HSE06's band edges were sought on its k-mesh, at points where the ground state's bands lie at or near their edges, and where its own levels pointed to a narrower gap. So a place that symmetry doesn't fix is usually taken from those bands, and is only rough.", "The change that spin–orbit coupling makes to the gap is from HSE06 made self-consistent with it.", "In our tests on 16 gaps under 4 eV, HSE06 with the coupling was 0.2 eV narrower than measured on average, and it can be 1 eV narrower in an ionic crystal.", "Coordinates of k are in the reciprocal axes of the conventional cell."], "caution": "The crystal's structure or ground state is in some doubt; see the notes after the results.", "values": {"band_gap_eV": 3.05, "gap_type": "indirect", "valence_top_at": "M", "conduction_bottom_at": "near k = (0.64, −0.32, 0.02)", "least_direct_gap_eV": 3.09, "least_direct_gap_at": "near k = (0.64, −0.32, 0.02)", "band_gap_with_spin_orbit_eV": 2.96, "least_direct_gap_with_spin_orbit_eV": 3.0}, "structure": {"cell": {"a": 10.306, "c": 4.987}, "sites": [["Cs", "3c", 0.4029, 0, 0], ["K", "1a", 0, 0, 0.2819], ["Au", "6d", 0.1698, 0.7239, 0.5199], ["S", "2b", "1/3", "2/3", 0.3017], ["S", "3c", 0.7711, 0, 0.7374]], "relaxed_in": "r²SCAN+rVV10", "starting_structure": "a calculated one, made by putting other elements into a structure from the Materials Project or the Crystallography Open Database and relaxing it with the learned potential PET-OMat"}, "ground_state": {"method": "r²SCAN+rVV10", "program": "dft", "energy_above_hull_meV_per_atom": 15, "band_gap_eV": 2.43, "band_gap_with_spin_orbit_eV": 2.34, "magnetic_order": "none"}, "notes_on_the_results": {"notes": ["At their nearest, the two edges' k-points lie 0.20 Å⁻¹ apart.", "The remaining notes are on the crystal's structure and ground state.", "The crystal's relaxation moved far from the starting structure."]}, "run_times": {"this_property": ["HSE06 single point with band energies, 2 runs (15 atoms, bands at 1 k-point): 41 s (16 k-points) and 51 s (24 k-points) on 16 vCPUs (Intel Xeon).", "HSE06+SOC single point with band energies (15 atoms, 16 k-points, bands at 1 k-point): 4.3 min on 32 vCPUs (Intel Xeon).", "Together these used 2.7 vCPU-hours."]}}